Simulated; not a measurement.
{"formula": "RuIrTe6", "space_group": "P-1", "property": "electric field gradients and quadrupole couplings", "method": {"name": "r²SCAN+rVV10", "program": "dft", "known_error": "These runs use's own PAW data, which differ from the ground state's."}, "notes": ["The gradients are for atoms at rest. Vzz is the tensor's principal value of largest size. A coupling is the size of eQVzz/h, for the isotope's tabulated quadrupole moment Q (Stone, IAEA, INDC(NDS)-0833, 2021). A site's number counts its element's sites in the structure's order.", "Spin–orbit coupling is left out, which can move the gradients at and beside Ir and Te. In our tests it moved some heavy elements' by next to nothing, and Bi's in Bi₂Se₃ by over half."], "caution": "Some of these results are doubtful; see the notes after them.", "structure": {"cell": {"a": 6.457, "b": 6.541, "c": 6.583, "alpha": 119.6, "beta": 118.58, "gamma": 90.79}, "sites": [["Ru", "1a", 0, 0, 0], ["Ir", "1e", 0.5, 0.5, 0], ["Te", "2i", 0.2167, 0.7229, 0.1602], ["Te", "2i", 0.2671, 0.4259, 0.4975], ["Te", "2i", 0.2743, 0.0492, 0.8252]], "relaxed_in": "r²SCAN+rVV10", "starting_structure": "a calculated one from the Alexandria database"}, "values": {"sites": {"Ru": {"Vzz_1e21_V_per_m2": -1.69, "asymmetry": 0.29, "isotope": "101Ru", "quadrupole_coupling_size_MHz": 18.8, "highest_NQR_line_MHz": 5.56}, "Ir": {"Vzz_1e21_V_per_m2": 3.98, "asymmetry": 0.8, "Vzz_axis": "at 88° to its shortest bond (to Te)", "isotope": "191Ir", "quadrupole_coupling_size_MHz": 78.6, "highest_NQR_line_MHz": 43.2}, "Te1": {"Vzz_1e21_V_per_m2": 33.4, "asymmetry": 0.77}, "Te2": {"Vzz_1e21_V_per_m2": -30.1, "asymmetry": 0.96}, "Te3": {"Vzz_1e21_V_per_m2": 30.5, "asymmetry": 0.99}}}, "ground_state": {"method": "r²SCAN+rVV10", "program": "dft", "energy_above_hull_meV_per_atom": 91, "magnetic_order": "none"}, "notes_on_the_results": {"notes": ["By Löwdin's projections in the DFT code, Ir's d orbitals hold 8.13 electrons, and dxy + dx²−y² − (dxz + dyz)/2 − dz² is +0.03, with z along the axis of Vzz. These counts move charge from anions to cations, so they compare only between sites with like neighbours, and to about 0.03 electron. A positive imbalance makes Vzz more positive, but uneven p orbitals, which aren't counted, often outweigh it.", "The gradient at Ir is less sure than the known error says.", "At Ru, Te1, Te2 and Te3, a coarser mesh of k-points may change the gradient by up to a quarter, or by 0.04 × 10²¹ V/m² where it is small.", "Where the asymmetry is near 1, Vzz's sign and axis say little."]}, "run_times": {"this_property": ["r²SCAN+rVV10 single point with electric field gradients (8 atoms, 13×13×13 k-mesh): 2.8 min on 16 vCPUs (Intel Xeon).", "r²SCAN+rVV10 single point with electric field gradients on a coarser k-mesh as a check (8 atoms, 10×10×10 k-mesh): 94 s on 16 vCPUs (Intel Xeon).", "r²SCAN+rVV10 single point (8 atoms, 8×8×8 k-mesh): 35 s on 16 vCPUs (AMD EPYC).", "Together these used 79 vCPU-minutes."]}}